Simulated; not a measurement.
{"formula": "AsSeI", "space_group": "P2_1/c", "property": "relaxed structure and ground state", "method": {"name": "r²SCAN+D4", "program": "dft", "in_general": "The crystal is relaxed with density functional theory in a plane-wave PAW code, using r²SCAN+D4, with spin. That is r²SCAN, a meta-GGA functional, with the D4 correction for dispersion forces. DFT starts from a learned potential's guess (PET-MAD or PET-OMat) where that lies near the starting structure, and from the starting structure too where the guess goes far. A few collinear magnetic orders are tried wherever a moment survives, and the relaxation keeps the starting symmetry unless such an order lowers it. All this is at 0 K, for perfectly ordered crystals, without zero-point energy, spin–orbit coupling or a Hubbard U. D4 adds an attraction between pairs of atoms, whose strength goes by their elements, their numbers of neighbours and their estimated charges, and a term for triples. For many elements the pairs' strength can change abruptly with the number of neighbours, which put steps of up to 40 meV per atom in the energies of their measured crystals as we scaled the cells. Such steps turned up with Be, Na, Mg, K, Ca, Cr, Mn, Fe, Co, Ni, Rb, Sr, Tc, Ru, Pd, In, Sn, Cs, Ba, Eu, Re, Os, Tl and Pb, though seldom with some of them. Smaller ones, of up to about 7 meV per atom, also turned up with some of the other elements, most often Mo and W.", "caveats": ["Spin–orbit coupling, which is left out, may narrow this gap. In our tests on 207 iodides, pooled over methods from PBE and r²SCAN to hybrids and G₀W₀, it took 0.2 eV off the gap in the median, and up to 0.5."]}, "values": {"volume_Å3_per_atom": 30.87, "density_g_per_cm3": 5.03, "formation_energy_eV_per_atom": -0.182, "band_gap_eV": 1.65, "least_direct_gap_eV": 1.74, "magnetic_order": "none"}, "structure": {"cell": {"a": 9.002, "b": 4.159, "c": 13.089, "beta": 130.88}, "sites": [["As", "4e", 0.2181, 0.143, 0.3616], ["Se", "4e", 0.0874, 0.5527, 0.1863], ["I", "4e", 0.358, -0.0052, 0.0804]], "relaxed_in": "r²SCAN+D4", "starting_structure": "a measured one from the Crystallography Open Database", "before_relaxation": {"space_group": "P2_1/c", "cell": {"a": 8.839, "b": 4.189, "c": 12.729, "beta": 129.99}, "sites": [["As", "4e", 0.2187, 0.1378, 0.3608], ["Se", "4e", 0.0844, 0.5389, 0.1814], ["I", "4e", 0.3577, 0.0106, 0.0819]]}}, "measured": ["Measured at an unlisted temperature: a = 8.839 Å, b = 4.189 Å, c = 12.729 Å and β = 129.99° (Doklady Akademii Nauk SSSR 251, 1396, 1980; COD 1530126). The relaxed volume is 2.6% larger. In the measured cell, the relaxed fractional coordinates put every atom within 0.08 Å of its measured place."], "notes_on_the_results": {"notes": ["Relaxed AsSeI: space group P2_1/c, 12 atoms in the primitive cell, 30.87 Å³ per atom, 5.03 g/cm³", "Neighbours: As has 2 Se at 2.42 and 2.45 Å (96° apart) and 1 I at 2.71 Å [AsSe₂I trigonal pyramid]. Se has 2 As at 2.42 and 2.45 Å (97° apart). I has 1 As at 2.71 Å.", "The strongest bonds, judged by their lengths, form chains, and the shortest contact between those is As–I at 3.67 Å.", "Formation energy: −0.182 eV per atom, from grey As (space group R-3m), trigonal Se (space group P3_121) and solid I₂ (space group Cmce).", "Magnetism: no moments survive from a start with parallel spins.", "Band gap (r²SCAN+D4): 1.65 eV, indirect, from Γ to the zone-boundary point k = (0.5, 0, 0). The least direct gap is 1.74 eV, at the zone-boundary point k = (0.5, 0, 0). Spin–orbit coupling, which is left out, may narrow this gap. In our tests on 207 iodides, pooled over methods from PBE and r²SCAN to hybrids and G₀W₀, it took 0.2 eV off the gap in the median, and up to 0.5. Here k is in the reciprocal axes of the conventional cell."]}, "run_times": {"this_calculation": ["r²SCAN+D4 single point (12 atoms, 24 k-points, spin-polarised): 65 s on 4 vCPUs (Intel Xeon).", "r²SCAN+D4 relaxation (12 atoms, 24 k-points, 14 steps): 2.2 min on 4 vCPUs (AMD EPYC).", "r²SCAN+D4 relaxation (12 atoms, 108 k-points, 4 steps): 23 s on 16 vCPUs (AMD EPYC).", "r²SCAN+D4 single point with band energies (12 atoms, 30 k-points, bands at 85 k-points): 10 s on 16 vCPUs (AMD EPYC).", "r²SCAN+D4 single point with band energies (12 atoms, 30 k-points, bands at 22 k-points): 22 s on 4 vCPUs (Intel Xeon).", "Together these used 23 vCPU-minutes."]}}